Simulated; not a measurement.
{"formula": "CuNiSbS4", "space_group": "Imma", "property": "electric field gradients and quadrupole couplings", "method": {"name": "r²SCAN", "program": "our DFT code", "known_error": "In our tests on 74 crystals, none a known magnet or with a U, 83 quadrupole couplings lay typically 10% from the measured ones, but small ones can be far off, and in four salts with nearly degenerate d orbitals Fe's Mössbauer splittings were mostly 1.6 to 3 times too large."}, "notes": ["The gradients are for atoms at rest. Vzz is the tensor's principal value of largest size. A coupling is the size of eQVzz/h, for the isotope's tabulated quadrupole moment Q (Stone, IAEA, INDC(NDS)-0833, 2021). A site's number counts its element's sites in the structure's order.", "Spin–orbit coupling is left out, which can move the gradients at and beside Sb. In our tests it moved some heavy elements' by next to nothing, and Bi's in Bi₂Se₃ by over half.", "The gradient at Ni is less sure than the known error says. In our repeats of gradients over 0.3 × 10²¹ V/m² that passed our other checks, our DFT code's and VASP's sizes differed by over a quarter at 17 of 48 sites of Ni and 12 of 44 of Ir, against 4% of all others.", "The gradients are those of the magnetic state, whose order, uneven filling of the orbitals or slight distortion can give a site a gradient or an asymmetry that the structure's symmetry forbids. Where it makes a site's atoms differ, the largest is given. An NQR line leaves out the hyperfine field of that order, which would split it.", "The remaining notes are on the crystal's structure and ground state.", "r²SCAN can choose the wrong magnetic order, or give one to a crystal that really has none."], "caution": "Some of these results are doubtful; see the notes after them.", "values": {"sites": {"Cu": {"Vzz_1e21_V_per_m2": 0.78, "asymmetry": 0.92, "Vzz_axis": "along c", "isotope": "63Cu", "quadrupole_coupling_size_MHz": 4.17, "highest_NQR_line_MHz": 2.36}, "Ni": {"Vzz_1e21_V_per_m2": 2.28, "asymmetry": 0.16, "isotope": "61Ni", "quadrupole_coupling_size_MHz": 8.94, "highest_NQR_line_MHz": 4.49}, "Sb": {"Vzz_1e21_V_per_m2": -9.64, "asymmetry": 0.24, "isotope": "121Sb", "quadrupole_coupling_size_MHz": 127, "highest_NQR_line_MHz": 37.6}, "S1": {"Vzz_1e21_V_per_m2": 11.5, "asymmetry": 0.28, "isotope": "33S", "quadrupole_coupling_size_MHz": 19.3, "highest_NQR_line_MHz": 9.76}, "S2": {"Vzz_1e21_V_per_m2": -7.19, "asymmetry": 0.22, "isotope": "33S", "quadrupole_coupling_size_MHz": 12.1, "highest_NQR_line_MHz": 6.09}}}, "structure": {"cell": {"a": 7.115, "b": 7.276, "c": 10.009}, "sites": [["Cu", "4e", 0, 0.25, 0.6464], ["Ni", "4c", 0.25, 0.25, 0.25], ["Sb", "4a", 0, 0, 0], ["S", "8h", 0, 0.0248, 0.2478], ["S", "8i", 0.2456, 0.25, 0.4927]], "relaxed_in": "r²SCAN", "starting_structure": "a calculated one from the Alexandria database"}, "ground_state": {"method": "r²SCAN", "program": "our DFT code", "energy_above_hull_meV_per_atom": 25, "magnetic_order": "antiferromagnetic"}, "notes_on_the_results": {"notes": ["By Löwdin's projections, Cu's d orbitals hold 9.72 electrons, and dxy + dx²−y² − (dxz + dyz)/2 − dz² is 0.00, with z along the axis of Vzz. These counts move charge from anions to cations, so they compare only between sites with like neighbours, and to about 0.03 electron. A positive imbalance makes Vzz more positive, but uneven p orbitals, which aren't counted, often outweigh it.", "Where the asymmetry is near 1, Vzz's sign and axis say little.", "The remaining notes are on the crystal's structure and ground state.", "The ground state's band edges weren't searched for again with spin–orbit coupling, so its gap with that may be too wide.", "Calculated moments can open a gap as narrow as this crystal's in one that is really a metal, as r²SCAN's do in TaSe₂, though a real gap may also be wider."]}, "run_times": {"this_property": ["Our DFT code, r²SCAN single point with electric field gradients (28 atoms, 72 k-points, spin-polarised): 44 s on 16 vCPUs (AMD EPYC).", "Our DFT code, r²SCAN single point (28 atoms, 72 k-points, spin-polarised): 70 s on 16 vCPUs (AMD EPYC).", "Together these used 30 vCPU-minutes."]}}